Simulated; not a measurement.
{"formula": "YRh2Si2", "space_group": "P4/nmm", "property": "orbital make-up of the electronic states", "method": {"name": "r²SCAN, with Löwdin's projections of the states", "program": "our DFT code", "known_error": "In our tests on 61 crystals, our DFT code and VASP agreed within 0.05 eV on a centre and 1 point on a share nine times in ten, but another choice of orbitals often changes a share by 10 to 60% of itself, and typically moves a centre by 0.1 eV, or by 0.3 for an early metal's d and 0.7 for a metal's p."}, "notes": ["Our DFT code projects the states on free atoms' orbitals, made orthogonal by Löwdin's method, and our own script averages over energy, so counts and shares are approximate.", "A shell's centre is the mean energy of the middle 80% of its filled states, over all its element's atoms, and its marks are the means around their 10% and 90% points. Its count includes its share of the bonds, so a formally empty shell has one too.", "Energies are from the Fermi level, and states are counted down to −12 eV, or −17 for Y 4d and Si 3p. A shell may have gaps between its marks, so its centre is a mean and needn't be a level. Weight in a distant band can pull a mark far out, and the centre too.", "Densities of states are of both spins, and are converged to about 5%, except beside narrow peaks and in dips. Those at the Fermi level are averaged over about 0.1 eV, so beside a steep edge they take in its tail.", "The rest of the states lies in shells that aren't named, such as most elements' outer s, or in no orbital, as between the atoms. Most metals' empty p shells aren't projected on, so their neighbours' counts and shares take in part of that weight.", "The d shell of Y is wide enough to take in part of the neighbours' states, so its weight in the filled states and at the Fermi level can be too high."], "structure": {"origin_choice": 2, "cell": {"a": 4.1, "c": 9.757}, "sites": [["Y", "2c", 0.25, 0.25, 0.2558], ["Rh", "2a", 0.75, 0.25, 0], ["Rh", "2c", 0.25, 0.25, 0.6279], ["Si", "2b", 0.75, 0.25, 0.5], ["Si", "2c", 0.25, 0.25, 0.8707]], "relaxed_in": "r²SCAN", "starting_structure": "a calculated one from the Alexandria database"}, "values": {"filled_shells": {"Y 4d": {"electrons_per_atom": 2.0, "centre_eV": -2.79, "lower_mark_eV": -7.7, "upper_mark_eV": -0.3}, "Rh 4d": {"electrons_per_atom": 8.4, "centre_eV": -3.29, "lower_mark_eV": -5.5, "upper_mark_eV": -1.5}, "Si 3p": {"electrons_per_atom": 2.8, "centre_eV": -3.83, "lower_mark_eV": -6.3, "upper_mark_eV": -0.7}}, "states_at_the_fermi_level_per_eV_per_atom": 0.53, "mean_states_per_eV_per_atom_in_ranges_from_the_fermi_level": {"−1.5 to 0 eV": 0.5, "−0.3 to 0 eV": 0.5, "0 to 0.3 eV": 0.44, "0 to 1.5 eV": 0.41}, "shares_at_the_fermi_level_percent": {"Rh 4d": 30, "Y 4d": 29, "Si 3p": 28, "the rest": 12}, "states_at_the_fermi_level_per_eV_per_atom_of_its_element": {"Y 4d": 0.78, "Rh 4d": 0.39, "Si 3p": 0.38}}, "ground_state": {"method": "r²SCAN", "program": "our DFT code", "energy_above_hull_meV_per_atom": 67, "magnetic_order": "none"}, "notes_on_the_results": {"notes": ["Within 1.5 eV of the Fermi level the density of states, per eV and atom and averaged over about 0.1 eV, is highest (0.63) at +0.85 eV. Within 1.5 eV of the Fermi level it is lowest (0.28) at +1.40 eV.", "The remaining notes are on the crystal's structure and ground state.", "The crystal lies 67 meV per atom above another structure of this formula, a measured one (COD 1539353) in space group I4/mmm."]}, "run_times": {"this_property": ["Our DFT code, r²SCAN single point with density of states (10 atoms, 324 k-points, 1,792-point k-mesh for the density of states): 21 s on 16 vCPUs (Intel Xeon)."]}}